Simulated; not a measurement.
{"formula": "RbPuRuO6", "space_group": "Imma", "property": "band gap", "method": {"name": "HSE06, without phonons or spin–orbit coupling", "program": "dft", "known_error": "We have no test on such magnets, and in our tests on four magnetic dioxides of actinides HSE06 missed the measured gap by 0.3 eV on average."}, "notes": ["The least direct gap is taken within one spin.", "HSE06's band edges were sought on its k-mesh, at points where the ground state's bands lie at or near their edges, and where its own levels pointed to a narrower gap. So a place that symmetry doesn't fix is usually taken from those bands, and is only rough.", "HSE06 with spin–orbit coupling isn't set up here for magnets.", "Spin–orbit coupling, which is left out, splits a partly filled f shell, and may change this gap markedly.", "Coordinates of k are in the reciprocal axes of the conventional cell.", "The remaining notes are on the crystal's structure and ground state.", "A partly filled 5f shell has several states in r²SCAN, and a calculation can end in one that is up to 0.1 eV per atom above the lowest, with another gap and another ranking of the magnetic orders.", "r²SCAN puts the filled 5f levels of plutonium too high and the empty ones too low, so the real gap may be much wider than r²SCAN's, as it was by 1.5 to 2 eV in our tests of three dioxides.", "The magnetic orders were compared without spin–orbit coupling, which is strong on Ru, and can change which is lowest.", "r²SCAN can choose the wrong magnetic order, or give one to a crystal that really has none."], "caution": "Some of these results are doubtful; see the notes after them.", "structure": {"cell": {"a": 7.194, "b": 7.687, "c": 10.463}, "sites": [["Rb", "4e", 0, 0.25, 0.608], ["Pu", "4a", 0, 0, 0], ["Ru", "4c", 0.25, 0.25, 0.25], ["O", "4e", 0, 0.25, 0.2976], ["O", "4e", 0, 0.25, 0.9197], ["O", "16j", 0.2053, 0.069, 0.1237]], "relaxed_in": "r²SCAN", "starting_structure": "a calculated one from the Alexandria database"}, "values": {"band_gap_eV": 1.55, "gap_type": "indirect", "valence_top_at": "zone-boundary point k = (0.5, 0, 0.5)", "conduction_bottom_at": "near k = (0.45, 0.53, 0.4)", "least_direct_gap_eV": 1.62, "least_direct_gap_at": "near k = (0.45, 0.53, 0.4)", "band_gap_with_spin_orbit_eV": null}, "ground_state": {"method": "r²SCAN", "program": "dft", "energy_above_hull_meV_per_atom": 63, "band_gap_eV": 0.07, "band_gap_with_spin_orbit_eV": 0.0, "magnetic_order": "ferrimagnetic"}, "notes_on_the_results": {"notes": ["Both edges belong to the majority spin.", "HSE06's state is the lower of two that were found with the d or f orbitals filled differently, by 27 meV per atom.", "HSE06 can hold up moments and open a false gap in a compound of a 4d or 5d metal that is really a metal, as many ruthenates and molybdates are.", "The remaining notes are on the crystal's structure and ground state.", "The ground state's moments on plutonium are the spins alone, without the orbital moments that spin–orbit coupling brings. The real moments on plutonium, and their order, may be quite different, or they may vanish.", "In its magnetic order, a distortion shifts atoms by up to 0.03 Å, which is averaged out in the structure that is given."]}, "run_times": {"this_property": ["HSE06 single point with band energies, 2 runs (18 atoms, 3×3×3 k-mesh, bands at 9 k-points, spin-polarised): 18 to 23 min each on 16 vCPUs (Intel Xeon).", "PBEsol+U single point, 10 runs (18 atoms, 2×2×2 k-mesh, spin-polarised): 31 s to 7.8 min each on 4 vCPUs (Intel Xeon), summing to 32 min.", "PBEsol+U search for the lowest filling of the orbitals (18 atoms, 2×2×2 k-mesh, spin-polarised, light settings): 3.1 min on 4 vCPUs (Intel Xeon).", "Together these used 13 vCPU-hours."]}}